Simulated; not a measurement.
{"material": "amorphous Be₀.₆Hf₀.₄O₁.₄ on 4H-SiC", "family": "amorphous insulators on GaN and silicon carbide", "design": {"channel": "4H-SiC", "host": "Be", "guest": "Hf", "share": 0.4, "nitrogen": 0}, "what": "one cell of amorphous Be₀.₆Hf₀.₄O₁.₄", "formula": "Be30Hf20O70", "method": "Quenched from the melt with the learned potential PET-MAD, which also gave the vibrations, and relaxed with its cell in r²SCAN (our DFT code). The gap with vibrations is from one snapshot, so its difference from the gap at rest is noisy. A gap is at Γ. It passes over one filled level for every 20 anions, and up to as many empty ones that are spread over fewer than ten atoms. The optical permittivity is from r²SCAN in VASP.", "check_against_measurements": {"summary": "Barriers for holes were compared with 18 photoemission values from three groups, mostly of simple oxides on GaN. A change of insulator within one group's values was 0.63 eV off, against 1.03 eV for predicting no change, but among the metal oxides alone it was hardly better than predicting no change. Barriers for electrons failed the same check (1.6 eV off, no better than no change), and oxynitrides, the interface's own dipole and the other properties are unchecked.", "properties": {"barrier for holes": {"bar": "missed, with an error in a change of 0.63 eV, where 0.5 was allowed and predicting no change gives 1.03", "least_change_taken_as_resolved": "0.65 eV"}}, "failed": {"barrier for electrons": "an error in a change of 1.63 eV, against a bar of 0.50 and 1.60 for predicting no change"}}, "known_limit": "Against 12 measured cases on GaN and SiC, ten of this method's conduction edges were within about 0.8 eV, as often high as low. MgO's was about 3 eV too low, and that of an oxide of Al and Ti 1.5 eV too high. So a change in the barrier for electrons between insulators was no better than predicting none.", "caveats": ["By our own rule, a cell is partly crystallised if its cations' strongest Bragg peak is over half a perfect crystal's. Glassy ones have 0.15 to 0.4 of it, and some lie between.", "The hybrid's gaps of these glasses can miss those of real films by about 2 eV either way. Silica's is 9.9 eV against a measured 8.9 (Afanas'ev and Stesmans, 2000), and MgO's barriers on GaN are 2.3 eV for holes and 0.1 for electrons, against a measured 1.2 and 2.8 (Supardan and colleagues, 2019)."], "quench_ps": 15.0, "partly_crystallised": false, "density_g_cm3": 6.509, "optical_permittivity_zz": 3.538, "gap_ev": {"r2scan": 4.758, "hse06": 5.925, "dielectric_dependent_pbe0": 7.018, "dielectric_dependent_pbe0_with_vibrations": 6.717}, "cations": {"Be": {"anions_around": 3.767, "median_bond_angstrom": 1.622}, "Hf": {"anions_around": 6.55, "median_bond_angstrom": 2.094}}, "largest_force_left_ev_angstrom": 0.048, "structure_from_learned_potential": {"lattice_angstrom": [[10.817, 0.0, 0.0], [0.0, 10.817, 0.0], [0.0, 0.0, 10.817]], "sites_fractional": [["O", 0.376, 0.6613, 0.842], ["O", 0.7275, 0.0017, 0.3089], ["O", 0.3377, 0.3419, 0.4619], ["O", 0.7747, 0.9694, 0.0351], ["Be", 0.1733, 0.1892, 0.7545], ["O", 0.3457, 0.9016, 0.7676], ["Be", 0.8564, 0.2192, 0.0159], ["O", 0.7704, 0.3331, 0.353], ["Be", 0.6844, 0.6593, 0.3248], ["O", 0.3847, 0.4068, 0.8623], ["O", 0.4905, 0.5195, 0.4712], ["O", 0.9582, 0.6023, 0.9915], ["Be", 0.6449, 0.8127, 0.5527], ["O", 0.9205, 0.3482, 0.0013], ["Be", 0.6714, 0.8656, 0.2837], ["O", 0.2878, 0.8795, 0.2691], ["Be", 0.2558, 0.6335, 0.0933], ["Be", 0.0891, 0.5739, 0.2932], ["Be", 0.2613, 0.0202, 0.3081], ["Be", 0.389, 0.4473, 0.5507], ["Hf", 0.5089, 0.7951, 0.7965], ["Hf", 0.706, 0.3837, 0.1781], ["Hf", 0.7882, 0.5954, 0.9049], ["Be", 0.9818, 0.3398, 0.8608], ["O", 0.2495, 0.771, 0.0339], ["Be", 0.4647, 0.2724, 0.1294], ["Hf", 0.869, 0.0349, 0.1946], ["O", 0.9677, 0.8218, 0.0833], ["Be", 0.5363, 0.6524, 0.5094], ["O", 0.8992, 0.1253, 0.5094], ["O", 0.6333, 0.7271, 0.4336], ["Be", 0.0112, 0.5433, 0.4753], ["O", 0.518, 0.1303, 0.1192], ["O", 0.6604, 0.4549, 0.8744], ["Hf", 0.4495, 0.5197, 0.2579], ["O", 0.9772, 0.6598, 0.3603], ["Hf", 0.9299, 0.736, 0.6884], ["Be", 0.2407, 0.3876, 0.1061], ["O", 0.9996, 0.9298, 0.2853], ["O", 0.4978, 0.3521, 0.6417], ["O", 0.8872, 0.0309, 0.7601], ["O", 0.1325, 0.9569, 0.9657], ["Hf", 0.9041, 0.6566, 0.1695], ["Be", 0.4229, 0.8242, 0.2745], ["O", 0.4014, 0.6901, 0.3197], ["O", 0.8756, 0.3175, 0.75], ["O", 0.1478, 0.5111, 0.4127], ["O", 0.0826, 0.4337, 0.8393], ["O", 0.2891, 0.1451, 0.8573], ["O", 0.6091, 0.9555, 0.5519], ["O", 0.6124, 0.6814, 0.9081], ["Be", 0.2269, 0.3908, 0.3727], ["Hf", 0.934, 0.2769, 0.421], ["O", 0.7745, 0.1862, 0.8943], ["O", 0.7229, 0.3967, 0.601], ["O", 0.9612, 0.1812, 0.2619], ["O", 0.6414, 0.5242, 0.2991], ["O", 0.9913, 0.4875, 0.2116], ["O", 0.764, 0.5442, 0.0946], ["Hf", 0.7865, 0.0139, 0.6024], ["Hf", 0.5498, 0.0942, 0.3026], ["Be", 0.0815, 0.5518, 0.9354], ["Hf", 0.2438, 0.4917, 0.777], ["O", 0.1833, 0.0726, 0.1806], ["Hf", 0.2179, 0.8024, 0.8589], ["O", 0.2905, 0.5416, 0.6081], ["Be", 0.0869, 0.953, 0.6479], ["O", 0.4095, 0.1198, 0.637], ["O", 0.0165, 0.8874, 0.5352], ["O", 0.1784, 0.0665, 0.6624], ["O", 0.6686, 0.1347, 0.6779], ["O", 0.4101, 0.6053, 0.0981], ["O", 0.2027, 0.7416, 0.4561], ["O", 0.9474, 0.4278, 0.5282], ["Hf", 0.6069, 0.3604, 0.4636], ["O", 0.5468, 0.7278, 0.6334], ["Be", 0.3963, 0.262, 0.6803], ["Be", 0.8971, 0.1745, 0.7971], ["Be", 0.0454, 0.9657, 0.4161], ["Hf", 0.1387, 0.876, 0.1468], ["O", 0.7552, 0.206, 0.1256], ["O", 0.1975, 0.5143, 0.0273], ["O", 0.134, 0.2698, 0.3789], ["Be", 0.1978, 0.6102, 0.5182], ["Hf", 0.6299, 0.0852, 0.9728], ["O", 0.1684, 0.6775, 0.2177], ["Be", 0.1049, 0.203, 0.2437], ["O", 0.5747, 0.948, 0.8702], ["Be", 0.259, 0.7358, 0.3285], ["O", 0.0598, 0.8646, 0.7627], ["O", 0.5378, 0.3039, 0.2762], ["O", 0.964, 0.1005, 0.0332], ["Be", 0.5542, 0.0892, 0.5878], ["Hf", 0.4952, 0.5343, 0.9469], ["O", 0.5368, 0.407, 0.0884], ["Be", 0.8612, 0.4325, 0.6493], ["O", 0.7881, 0.8214, 0.6078], ["O", 0.1661, 0.0355, 0.4196], ["Hf", 0.2623, 0.1707, 0.5022], ["O", 0.1188, 0.2965, 0.1234], ["O", 0.0469, 0.6435, 0.5767], ["Hf", 0.1609, 0.1489, 0.0024], ["O", 0.5341, 0.9036, 0.262], ["Be", 0.0087, 0.3908, 0.1069], ["O", 0.3732, 0.0975, 0.3617], ["O", 0.7514, 0.7506, 0.2367], ["O", 0.1347, 0.6454, 0.8226], ["Be", 0.3219, 0.0446, 0.738], ["O", 0.249, 0.2939, 0.6806], ["Be", 0.3907, 0.2596, 0.9142], ["Be", 0.0586, 0.75, 0.4673], ["O", 0.8567, 0.5666, 0.7306], ["O", 0.2927, 0.4256, 0.2412], ["O", 0.8469, 0.7762, 0.857], ["Hf", 0.6682, 0.3034, 0.7631], ["O", 0.3335, 0.2723, 0.0519], ["O", 0.53, 0.2206, 0.8784], ["O", 0.0528, 0.1994, 0.8422], ["O", 0.5846, 0.1763, 0.4683], ["Hf", 0.9285, 0.932, 0.9251]]}, "structure_after_r2scan": {"lattice_angstrom": [[10.753, 0.248, -0.137], [0.248, 10.654, -0.201], [-0.137, -0.201, 11.057]], "sites_fractional": [["O", 0.3831, 0.6721, 0.8543], ["O", 0.7192, 0.0129, 0.2788], ["O", 0.3365, 0.3411, 0.467], ["O", 0.7727, 0.9766, 0.0213], ["Be", 0.1618, 0.1842, 0.7519], ["O", 0.3451, 0.9009, 0.7812], ["Be", 0.8553, 0.2244, 0.01], ["O", 0.7679, 0.3369, 0.3509], ["Be", 0.6815, 0.6623, 0.3276], ["O", 0.3705, 0.4137, 0.8597], ["O", 0.4947, 0.5121, 0.4785], ["O", 0.9603, 0.6084, 0.0015], ["Be", 0.6637, 0.7992, 0.5605], ["O", 0.9131, 0.3563, 0.9968], ["Be", 0.6687, 0.8781, 0.2634], ["O", 0.2811, 0.8827, 0.2799], ["Be", 0.2477, 0.6306, 0.1033], ["Be", 0.0877, 0.5793, 0.2992], ["Be", 0.2517, 0.0281, 0.316], ["Be", 0.3943, 0.4418, 0.556], ["Hf", 0.5138, 0.7968, 0.8017], ["Hf", 0.7058, 0.3901, 0.1744], ["Hf", 0.7878, 0.5922, 0.9133], ["Be", 0.9776, 0.3382, 0.8634], ["O", 0.2374, 0.7624, 0.04], ["Be", 0.4643, 0.276, 0.1153], ["Hf", 0.871, 0.0387, 0.1845], ["O", 0.9586, 0.842, 0.0935], ["Be", 0.5515, 0.6396, 0.524], ["O", 0.91, 0.1145, 0.4882], ["O", 0.6511, 0.7, 0.4534], ["Be", 0.0129, 0.5461, 0.475], ["O", 0.5177, 0.1317, 0.106], ["O", 0.6558, 0.4558, 0.8699], ["Hf", 0.4428, 0.52, 0.2667], ["O", 0.974, 0.6673, 0.3665], ["Hf", 0.9417, 0.7153, 0.708], ["Be", 0.2361, 0.3877, 0.1099], ["O", 0.9992, 0.9425, 0.2919], ["O", 0.505, 0.339, 0.6427], ["O", 0.8936, 0.027, 0.7561], ["O", 0.1342, 0.9548, 0.9685], ["Hf", 0.9045, 0.6656, 0.1751], ["Be", 0.4179, 0.8255, 0.2872], ["O", 0.3975, 0.6928, 0.3327], ["O", 0.8806, 0.3117, 0.7432], ["O", 0.1502, 0.515, 0.4137], ["O", 0.078, 0.4284, 0.8521], ["O", 0.2833, 0.1542, 0.8497], ["O", 0.6348, 0.9439, 0.5372], ["O", 0.6129, 0.6842, 0.9217], ["Be", 0.2278, 0.3889, 0.3724], ["Hf", 0.9374, 0.2771, 0.4158], ["O", 0.7744, 0.191, 0.8858], ["O", 0.7285, 0.3949, 0.595], ["O", 0.9566, 0.1924, 0.2519], ["O", 0.6307, 0.535, 0.2835], ["O", 0.9891, 0.4932, 0.2142], ["O", 0.7645, 0.5489, 0.0959], ["Hf", 0.8094, 0.9988, 0.5923], ["Hf", 0.536, 0.0994, 0.29], ["Be", 0.0853, 0.5503, 0.9421], ["Hf", 0.2248, 0.4654, 0.7566], ["O", 0.1799, 0.0761, 0.1818], ["Hf", 0.2234, 0.7939, 0.8653], ["O", 0.2933, 0.5424, 0.6119], ["Be", 0.0886, 0.9463, 0.6513], ["O", 0.4159, 0.1054, 0.6359], ["O", 0.0076, 0.9012, 0.5357], ["O", 0.1801, 0.0567, 0.6661], ["O", 0.6813, 0.1335, 0.6613], ["O", 0.405, 0.5977, 0.1059], ["O", 0.1977, 0.7488, 0.4645], ["O", 0.9505, 0.4315, 0.5272], ["Hf", 0.6094, 0.3493, 0.4602], ["O", 0.5575, 0.7271, 0.6424], ["Be", 0.4649, 0.2215, 0.7089], ["Be", 0.9009, 0.1703, 0.795], ["Be", 0.03, 0.995, 0.426], ["Hf", 0.1362, 0.8811, 0.1526], ["O", 0.7538, 0.2121, 0.112], ["O", 0.1885, 0.5124, 0.0419], ["O", 0.1312, 0.276, 0.3723], ["Be", 0.2004, 0.6151, 0.5208], ["Hf", 0.6324, 0.0954, 0.9625], ["O", 0.1622, 0.6829, 0.2266], ["Be", 0.102, 0.2097, 0.2382], ["O", 0.5832, 0.9546, 0.8588], ["Be", 0.2523, 0.7444, 0.3398], ["O", 0.0671, 0.8574, 0.7613], ["O", 0.5344, 0.3104, 0.2744], ["O", 0.962, 0.1052, 0.0292], ["Be", 0.5725, 0.0764, 0.5718], ["Hf", 0.4898, 0.5378, 0.9498], ["O", 0.5426, 0.3935, 0.0742], ["Be", 0.8662, 0.4297, 0.6457], ["O", 0.8046, 0.8071, 0.6203], ["O", 0.1619, 0.0475, 0.4272], ["Hf", 0.2641, 0.1766, 0.5135], ["O", 0.1151, 0.2979, 0.1195], ["O", 0.0516, 0.6446, 0.5785], ["Hf", 0.1609, 0.1478, 0.0002], ["O", 0.5268, 0.902, 0.2637], ["Be", 0.0064, 0.4012, 0.1018], ["O", 0.3671, 0.1028, 0.3591], ["O", 0.7456, 0.7543, 0.2447], ["O", 0.1318, 0.6368, 0.8245], ["Be", 0.3187, 0.0386, 0.7357], ["O", 0.2007, 0.2941, 0.667], ["Be", 0.3772, 0.266, 0.9048], ["Be", 0.0509, 0.761, 0.4722], ["O", 0.86, 0.5542, 0.7416], ["O", 0.2908, 0.4203, 0.2442], ["O", 0.8519, 0.7723, 0.866], ["Hf", 0.6805, 0.3088, 0.7512], ["O", 0.3312, 0.275, 0.0439], ["O", 0.5182, 0.2191, 0.8457], ["O", 0.0479, 0.1927, 0.8456], ["O", 0.5845, 0.1658, 0.4576], ["Hf", 0.9297, 0.9336, 0.922]]}, "run_times": ["r²SCAN and HSE06 on the channel's crystal in our DFT code (8 atoms): 8 s on 16 vCPUs (Intel Xeon).", "melt, quench and vibrations of the glass with PET-MAD, 6 runs (120 atoms): 1,316 to 4,186 s each on 4 vCPUs (AMD EPYC, Intel Xeon).", "r²SCAN relaxation of the glass in our DFT code, 6 runs (120 atoms): 196 to 1,055 s each on 16 vCPUs (AMD EPYC, Intel Xeon).", "levels of the glass in our DFT code, once with HSE06 and twice with dielectric-dependent PBE0, 6 runs (120 atoms): 458 to 954 s each on 16 vCPUs (AMD EPYC, Intel Xeon).", "melt and quench of the insulator on the channel with PET-MAD, 10 runs (288 atoms): 1,137 to 2,599 s each on 16 vCPUs (AMD EPYC).", "r²SCAN relaxation of the stack in our DFT code, 10 runs (384 atoms): 212 to 496 s each on 16 vCPUs (Intel Xeon)."]}